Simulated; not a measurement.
{"formula": "YPd5Ga", "space_group": "P4/mmm", "property": "electric field gradients and quadrupole couplings", "method": {"name": "r²SCAN", "program": "our DFT code", "known_error": "In our tests on 74 crystals, 83 quadrupole couplings of various elements lay typically 10% from the measured ones, and within 25% four times in five, though small ones can be far off."}, "notes": ["The gradients are for atoms at rest. Vzz is the tensor's principal value of largest size. A coupling is the size of eQVzz/h, for the isotope's tabulated quadrupole moment Q (Stone, IAEA, INDC(NDS)-0833, 2021). A site's number counts its element's sites in the structure's order."], "caution": "Some of these results are doubtful; see the notes after them.", "structure": {"cell": {"a": 4.085, "c": 7.067}, "sites": [["Y", "1a", 0, 0, 0], ["Pd", "1c", 0.5, 0.5, 0], ["Pd", "4i", 0, 0.5, 0.292], ["Ga", "1d", 0.5, 0.5, 0.5]], "relaxed_in": "r²SCAN", "starting_structure": "a calculated one from the Alexandria database"}, "values": {"sites": {"Y": {"Vzz_1e21_V_per_m2": -1.06, "asymmetry": 0.0}, "Pd1": {"Vzz_1e21_V_per_m2": -12.6, "asymmetry": 0.0, "isotope": "105Pd", "quadrupole_coupling_size_MHz": 200, "highest_NQR_line_MHz": 60.1}, "Pd2": {"Vzz_1e21_V_per_m2": -5.29, "asymmetry": 0.31, "isotope": "105Pd", "quadrupole_coupling_size_MHz": 84.5, "highest_NQR_line_MHz": 24.9}, "Ga": {"Vzz_1e21_V_per_m2": -1.25, "asymmetry": 0.0, "Vzz_axis": "along c", "isotope": "69Ga", "quadrupole_coupling_size_MHz": 5.17, "highest_NQR_line_MHz": 2.59}}}, "ground_state": {"method": "r²SCAN", "program": "our DFT code", "energy_above_hull_meV_per_atom": 50, "magnetic_order": "none"}, "notes_on_the_results": {"notes": ["By Löwdin's projections, Ga's p orbital along the axis of Vzz holds 0.82 electrons, and the two across it 0.73 each on average. These counts move charge from anions to cations, so they compare only between sites with like neighbours, and to about 0.03 electron. In our tests an imbalance of under 0.2 electron followed the gradient poorly.", "The gradient at Pd1 and Pd2 is what is left of large parts that cancel. In our repeats of gradients over 0.3 × 10²¹ V/m² that passed our other checks, our DFT code's and VASP's sizes differed by over a quarter at 3 of 36 sites of Pd and 12 of 55 of Pt.", "At Y, Pd1 and Pd2, a coarser mesh of k-points may change the gradient by up to a quarter, or by 0.04 × 10²¹ V/m² where it is small."]}, "run_times": {"this_property": ["Our DFT code, r²SCAN single point with electric field gradients (7 atoms, 3,136 k-points): 14 s on 16 vCPUs (AMD EPYC).", "Our DFT code, r²SCAN single point with electric field gradients (7 atoms, 1,536 k-points): 20 s on 4 vCPUs (AMD EPYC).", "Our DFT code, r²SCAN single point (7 atoms, 720 k-points): 29 s on 4 vCPUs (Intel Xeon).", "Together these used 7.0 vCPU-minutes."]}}